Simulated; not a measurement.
{"material": "amorphous SiO₂/largely crystalline HfO₂ with an oxide layer of 50% Bi and 50% La", "family": "dipole layers between amorphous silica and largely crystalline hafnia", "design": {"dopant": "La", "codopant": "Bi", "share": 50}, "added_cations_1e14_per_cm2": {"Bi": 3.63, "La": 3.63}, "method": "Learned potentials made this structure. NEP89 quenched the two films, and PET-MAD relaxed them, and then, with every mass set to 25 u, melted the middle of the stack at 5000 K, held it at 3200 K for 4.5 ps, cooled it to 1400 K in 9 ps and then to 100 K, and relaxed it. r²SCAN at 500 eV (PAW, Γ point, dipole correction) then relaxed it for up to 12 steps, towards 0.12 eV/Å. Atoms tagged 0 stayed where the potentials put them, and those tagged 2 moved as one body. The undoped stacks' and crystalline oxides' values were calculated beforehand in the DFT code, with the same PAW files. A threshold shift is the vacuum step of a blank, which is the same stack with a layer of HfO₂, less this stack's.", "check_against_measurements": "This method missed its check: for six elements, differences between mean shifts were 0.32 V off, where 0.25 was allowed and predicting no change gives 0.44. That supports a large change's direction, and not its size. The other quantities are unchecked. No measured shift was compared for Bi.", "limits": "There is no silicon channel, gate metal or fixed charge, and the layer was put at the interface by hand. The potentials have no explicit long-range electrostatics. PET-MAD's energies favour large dipoles more than r²SCAN's do, so it probably exaggerates differences between layers. The slab's free faces can set its gap. The melt's height is fixed by an assumed volume for each oxide, which the added thickness mostly repeats.", "note": "This is one small glass. Its step scatters from glass to glass by 0.6 to 1.2 V, depending on the layer, so only the mean of many is a prediction. A state's shares are as the DFT code divides it among the atoms, and another division would give other shares.", "zero_of_the_shifts": "The blank only adds HfO₂ to HfO₂, which should shift nothing, yet its vacuum step lies 0.26 ± 0.05 V from that of the stack with no layer, for an unknown cause. So the zero of these shifts is unsure by about that much, and those from the blank were mostly more negative than the measured ones.", "threshold_shift_of_all_cells_V": {"mean": -0.727, "standard_error": 0.077, "cells": 128, "mean_from_the_stack_with_no_layer": -0.463}, "r2SCAN": {"vacuum_step_hafnia_less_silica_eV": -0.916, "slab_gap_eV": 3.524, "highest_filled_state_shares": {"Si": 0.01, "O": 0.81, "Hf": 0.02, "Bi": 0.13, "La": 0.02}, "lowest_empty_state_shares": {"Si": 0.01, "O": 0.41, "Hf": 0.05, "Bi": 0.49, "La": 0.03}, "threshold_shift_V": -0.046, "largest_force_left_eV_per_angstrom": 0.06, "dopants": {"Bi": {"effective_coordination_number": 4.4, "oxygen_bond_angstrom": 2.274, "share_of_its_oxygens_on_Si": 0.27, "share_of_its_oxygens_on_Hf": 0.73}, "La": {"effective_coordination_number": 5.61, "oxygen_bond_angstrom": 2.456, "share_of_its_oxygens_on_Si": 0.33, "share_of_its_oxygens_on_Hf": 0.67}}, "Si_O_Si_bridges": 44, "oxygens_on_one_Si": 8, "O_O_bonds": 0}, "structure_from_the_learned_potentials": {"cell_angstrom": [10.5, 10.5, 30.0], "elements": "Si O Si O O Si Si O Si O O O O Si O Si O O O O Si O Si O O Si Si Si O O O O Si O O Si O O O Si O O O Si O Si O O O O O O O Si Si O O O O O O O Si Si Si O Si O O Si O O Hf Hf Hf Hf Hf O O O Hf Hf O Hf Hf O O O O O O Hf O O O O O O Hf Hf O Hf O O O O O O Hf O O O Hf O Hf O Hf Hf O O O O O Hf O Hf O O O O O Hf Hf O Hf Hf O O O O O O O O Bi O O O La O Bi O La O O O Bi O O La Bi O O La", "tags": "11110010100100000000010111100001010100101010001010110011000111111111001122212222211122112112121211111212111212122212112122121212122112212111212211111111111111111111", "positions_angstrom": [[7.259, 4.825, 9.23], [5.062, 2.819, 12.091], [2.954, 1.25, 13.945], [4.323, 0.478, 14.415], [0.617, 8.298, 5.911], [5.634, 7.336, 8.591], [5.768, 4.283, 11.928], [6.863, 6.361, 9.041], [9.848, 7.894, 11.629], [8.092, 10.269, 7.987], [0.619, 5.64, 6.046], [4.796, 7.916, 9.857], [3.835, 1.949, 5.42], [0.667, 4.243, 6.877], [4.625, 6.351, 7.765], [8.202, 0.136, 6.393], [4.425, 3.103, 7.662], [7.179, 9.641, 5.581], [0.771, 4.534, 8.475], [8.822, 2.155, 8.621], [4.677, 1.736, 8.5], [6.209, 4.27, 10.335], [8.435, 2.931, 7.254], [2.366, 8.974, 9.916], [6.926, 4.589, 12.964], [2.988, 5.493, 11.753], [3.628, 2.508, 11.35], [1.352, 7.004, 6.507], [7.817, 1.752, 6.27], [5.42, 7.312, 5.419], [9.778, 3.491, 6.554], [10.396, 8.213, 10.112], [3.579, 0.453, 6.063], [9.079, 9.26, 12.042], [2.006, 3.444, 6.444], [3.28, 7.733, 10.387], [9.753, 10.49, 5.912], [1.272, 7.04, 8.14], [2.794, 6.12, 9.887], [5.799, 8.831, 5.985], [3.104, 7.232, 11.891], [2.869, 7.014, 5.958], [2.883, 1.445, 12.323], [7.788, 0.97, 9.036], [6.238, 1.427, 8.824], [0.658, 9.84, 6.408], [8.754, 4.777, 9.779], [2.009, 0.063, 5.854], [0.472, 5.743, 10.633], [0.725, 9.852, 8.017], [8.126, 0.65, 10.575], [8.836, 6.614, 11.67], [3.978, 0.544, 7.642], [3.627, 3.347, 6.266], [0.822, 6.371, 13.795], [0.272, 0.185, 10.507], [5.976, 8.555, 7.578], [4.214, 4.76, 5.667], [7.401, 4.099, 7.777], [1.902, 5.33, 13.017], [2.913, 2.681, 14.729], [3.879, 1.827, 9.904], [9.508, 5.183, 11.13], [1.27, 5.845, 9.252], [9.436, 0.268, 11.474], [4.554, 5.334, 12.294], [0.827, 9.452, 9.59], [9.642, 3.992, 12.129], [4.566, 9.791, 5.503], [4.319, 6.324, 6.163], [9.646, 1.149, 12.796], [2.836, 3.922, 11.144], [6.899, 4.426, 23.049], [9.486, 2.673, 24.148], [4.236, 9.675, 24.14], [5.634, 6.208, 20.438], [9.488, 9.672, 24.145], [8.339, 0.926, 24.573], [5.49, 6.174, 22.564], [2.768, 6.175, 22.76], [1.652, 4.426, 23.052], [0.162, 6.059, 20.497], [3.251, 7.574, 17.291], [8.007, 2.997, 19.986], [9.485, 6.172, 24.147], [5.53, 4.428, 24.524], [3.788, 5.945, 19.788], [1.34, 6.186, 18.814], [0.28, 7.928, 24.514], [1.49, 7.776, 20.938], [6.622, 6.166, 18.592], [1.652, 7.926, 23.044], [6.801, 1.136, 20.933], [8.338, 4.426, 24.576], [10.294, 2.811, 15.67], [0.279, 4.421, 24.522], [4.78, 8.248, 19.427], [1.425, 0.964, 20.923], [4.927, 2.245, 20.41], [0.645, 2.718, 20.416], [1.357, 9.16, 18.614], [6.901, 7.921, 23.046], [9.453, 1.634, 20.034], [2.765, 2.678, 22.764], [9.365, 7.461, 19.916], [1.55, 4.499, 20.952], [0.85, 3.312, 18.502], [0.241, 2.668, 22.566], [2.698, 4.597, 18.57], [8.02, 6.172, 22.754], [5.391, 6.441, 15.337], [5.487, 2.684, 22.564], [6.903, 0.926, 23.046], [2.765, 9.676, 22.752], [6.0, 9.71, 20.344], [5.528, 0.927, 24.512], [9.74, 0.182, 14.691], [7.984, 7.761, 18.45], [8.339, 7.918, 24.573], [9.482, 4.33, 20.478], [8.015, 2.677, 22.759], [3.089, 7.929, 24.571], [4.472, 0.428, 19.974], [4.236, 2.677, 24.15], [6.739, 7.824, 20.967], [1.65, 0.925, 23.046], [7.624, 9.593, 19.134], [3.089, 0.924, 24.571], [9.386, 7.343, 17.1], [0.238, 9.677, 22.56], [5.53, 7.926, 24.517], [5.123, 7.002, 17.177], [6.519, 4.023, 17.241], [3.088, 4.429, 24.581], [4.238, 6.176, 24.15], [2.718, 7.829, 19.247], [5.488, 9.671, 22.557], [6.013, 2.76, 15.838], [6.747, 8.166, 16.824], [3.338, 3.025, 19.582], [0.245, 6.171, 22.567], [6.566, 4.407, 20.9], [0.279, 0.921, 24.52], [8.012, 9.673, 22.763], [10.116, 4.587, 16.957], [4.603, 4.907, 17.412], [10.435, 0.189, 16.575], [7.836, 0.844, 14.816], [3.501, 4.99, 14.996], [1.728, 6.832, 15.04], [5.956, 0.68, 15.778], [6.142, 2.754, 18.891], [7.856, 6.965, 14.908], [0.484, 7.573, 12.73], [9.53, 8.784, 14.801], [8.356, 3.609, 18.117], [0.707, 8.44, 16.506], [7.843, 4.909, 15.947], [9.959, 5.676, 14.375], [10.294, 9.839, 20.196], [1.512, 1.863, 16.481], [2.067, 4.386, 16.656], [1.558, 0.54, 14.515], [8.572, 3.345, 13.947]]}, "structure_after_r2SCAN": {"cell_angstrom": [10.5, 10.5, 30.0], "elements": "Si O Si O O Si Si O Si O O O O Si O Si O O O O Si O Si O O Si Si Si O O O O Si O O Si O O O Si O O O Si O Si O O O O O O O Si Si O O O O O O O Si Si Si O Si O O Si O O Hf Hf Hf Hf Hf O O O Hf Hf O Hf Hf O O O O O O Hf O O O O O O Hf Hf O Hf O O O O O O Hf O O O Hf O Hf O Hf Hf O O O O O Hf O Hf O O O O O Hf Hf O Hf Hf O O O O O O O O Bi O O O La O Bi O La O O O Bi O O La Bi O O La", "tags": "11110010100100000000010111100001010100101010001010110011000111111111001122212222211122112112121211111212111212122212112122121212122112212111212211111111111111111111", "positions_angstrom": [[7.278, 4.828, 9.232], [5.102, 2.747, 12.029], [3.122, 1.367, 13.94], [4.507, 0.593, 14.368], [0.617, 8.298, 5.911], [5.634, 7.336, 8.591], [5.838, 4.191, 11.918], [6.863, 6.361, 9.041], [9.894, 7.918, 11.628], [8.092, 10.269, 7.987], [0.619, 5.64, 6.046], [4.805, 7.945, 9.838], [3.835, 1.949, 5.42], [0.667, 4.243, 6.877], [4.625, 6.351, 7.765], [8.202, 0.136, 6.393], [4.425, 3.103, 7.662], [7.179, 9.641, 5.581], [0.771, 4.534, 8.475], [8.822, 2.155, 8.621], [4.677, 1.736, 8.5], [6.239, 4.238, 10.32], [8.435, 2.931, 7.254], [2.355, 8.957, 9.94], [7.008, 4.408, 12.955], [3.097, 5.483, 11.756], [3.648, 2.503, 11.321], [1.352, 7.004, 6.507], [7.817, 1.752, 6.27], [5.42, 7.312, 5.419], [9.778, 3.491, 6.554], [10.367, 8.233, 10.086], [3.579, 0.453, 6.063], [9.128, 9.276, 12.063], [2.006, 3.444, 6.444], [3.302, 7.735, 10.388], [9.753, 10.49, 5.912], [1.272, 7.04, 8.14], [2.814, 6.134, 9.885], [5.799, 8.831, 5.985], [3.247, 7.216, 11.891], [2.869, 7.014, 5.958], [2.9, 1.485, 12.325], [7.788, 0.97, 9.036], [6.238, 1.427, 8.824], [0.658, 9.84, 6.408], [8.766, 4.802, 9.796], [2.009, 0.063, 5.854], [0.494, 5.784, 10.617], [0.725, 9.852, 8.017], [8.159, 0.65, 10.576], [8.883, 6.637, 11.701], [3.978, 0.544, 7.642], [3.627, 3.347, 6.266], [0.979, 6.443, 13.764], [0.298, 0.198, 10.506], [5.976, 8.555, 7.578], [4.214, 4.76, 5.667], [7.401, 4.099, 7.777], [2.013, 5.356, 13.008], [3.12, 2.81, 14.705], [3.853, 1.803, 9.882], [9.545, 5.214, 11.133], [1.296, 5.843, 9.247], [9.474, 0.288, 11.492], [4.655, 5.276, 12.309], [0.824, 9.459, 9.591], [9.752, 4.026, 12.121], [4.566, 9.791, 5.503], [4.319, 6.324, 6.163], [9.749, 1.171, 12.803], [2.908, 3.943, 11.105], [7.301, 4.577, 23.128], [9.888, 2.824, 24.227], [4.638, 9.826, 24.219], [6.033, 6.331, 20.515], [9.89, 9.824, 24.224], [8.741, 1.078, 24.652], [5.892, 6.325, 22.644], [3.17, 6.326, 22.839], [2.054, 4.577, 23.131], [0.535, 6.196, 20.58], [3.571, 7.581, 17.346], [8.388, 3.107, 20.072], [9.887, 6.323, 24.226], [5.932, 4.58, 24.603], [4.203, 6.07, 19.83], [1.715, 6.297, 18.915], [0.682, 8.079, 24.593], [1.888, 7.928, 21.006], [7.0, 6.277, 18.669], [2.054, 8.078, 23.123], [7.179, 1.282, 21.012], [8.74, 4.577, 24.655], [10.561, 2.931, 15.773], [0.681, 4.572, 24.6], [5.144, 8.406, 19.458], [1.837, 1.112, 21.007], [5.273, 2.387, 20.516], [1.039, 2.853, 20.493], [1.74, 9.281, 18.648], [7.303, 8.072, 23.124], [9.846, 1.758, 20.142], [3.167, 2.829, 22.843], [9.749, 7.597, 19.975], [1.936, 4.64, 21.031], [1.201, 3.41, 18.563], [0.643, 2.819, 22.645], [3.071, 4.723, 18.627], [8.422, 6.323, 22.833], [5.675, 6.586, 15.393], [5.889, 2.835, 22.643], [7.305, 1.077, 23.125], [3.167, 9.828, 22.831], [6.369, 9.858, 20.413], [5.93, 1.078, 24.592], [9.989, 0.299, 14.739], [8.334, 7.908, 18.537], [8.741, 8.07, 24.652], [9.864, 4.47, 20.519], [8.417, 2.829, 22.838], [3.491, 8.081, 24.65], [4.835, 0.577, 20.074], [4.638, 2.828, 24.229], [7.109, 7.973, 21.032], [2.052, 1.077, 23.125], [7.988, 9.742, 19.205], [3.491, 1.075, 24.65], [9.725, 7.533, 17.167], [0.64, 9.828, 22.639], [5.932, 8.077, 24.596], [5.464, 7.087, 17.262], [6.82, 4.078, 17.324], [3.49, 4.58, 24.66], [4.64, 6.328, 24.229], [3.083, 7.954, 19.298], [5.89, 9.823, 22.636], [6.242, 2.809, 15.967], [7.08, 8.274, 16.909], [3.692, 3.151, 19.654], [0.647, 6.322, 22.646], [6.987, 4.563, 20.991], [0.681, 1.072, 24.599], [8.414, 9.824, 22.842], [10.396, 4.657, 17.079], [4.952, 5.006, 17.463], [10.705, 0.282, 16.639], [8.079, 0.973, 14.906], [3.725, 5.18, 15.021], [1.917, 6.925, 14.98], [6.15, 0.753, 15.749], [6.486, 2.906, 19.017], [8.148, 7.117, 15.016], [0.593, 7.61, 12.67], [9.815, 8.91, 14.829], [8.701, 3.654, 18.174], [1.038, 8.596, 16.524], [8.114, 4.995, 16.032], [10.122, 5.768, 14.359], [10.706, 9.965, 20.273], [1.798, 1.973, 16.517], [2.406, 4.501, 16.727], [1.739, 0.668, 14.553], [8.785, 3.445, 14.009]]}, "run_times": ["melt and quench of 2 cells with the learned potential PET-MAD, 64 runs (164 atoms): 2,328 to 7,603 s each on 4 vCPUs (AMD EPYC, Intel Xeon).", "r²SCAN relaxation, 128 runs (164 atoms): 131 to 1,027 s each on 16 vCPUs (AMD EPYC, Intel Xeon).", "HSE06 single point, 4 runs (164 atoms): 417 to 1,067 s each on 16 vCPUs (AMD EPYC, Intel Xeon)."]}